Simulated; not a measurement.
{"formula": "Ca2BeMnO5", "space_group": "Cmc2_1", "property": "refractive index and optical absorption", "method": {"name": "r²SCAN+U by independent particles, moved to HSE06's gap, without excitons, local fields, phonons or spin–orbit coupling", "program": "dft", "known_error": "We have no test on magnets, and in our tests on 54 other crystals with direct gaps over 1.2 eV, it missed the refractive index measured below the gap by 3% on average."}, "notes": ["In a magnet one shift for all transitions is crude, and those within an ion's own shell, which colour many such crystals, are missing.", "The onsets share the error of HSE06's gap. In our tests on 44 magnetic insulators of 3d metals, HSE06 missed the measured gap, mostly an edge of absorption, by 0.7 eV on average, and was usually too wide.", "Coordinates of k are in the reciprocal axes of the conventional cell.", "The remaining notes are on the crystal's structure and ground state.", "In our tests on oxides, the gap in r²SCAN with a U missed measured ones by 0.5 eV on average, and was about as often too wide as too narrow.", "r²SCAN+U can choose the wrong magnetic order, or give one to a crystal that really has none."], "values": {"refractive_index_at_long_wavelengths": 2.06, "electronic_permittivity": 4.26, "refractive_index_at_589_nm": 2.14, "refractive_index_at_589_nm_by_polarisation": {"along a": 2.22, "along b": 2.17, "along c": 2.03}, "birefringence_at_long_wavelengths": 0.162, "birefringence_at_589_nm": 0.193, "abbe_number": 17, "onset_of_direct_absorption_at_1_per_μm_eV": 3.45, "onset_above_band_gap_eV": 0.52, "onset_of_direct_absorption_at_10_per_μm_eV": 3.89, "direct_absorption_at_589_nm_per_μm": 0, "efficiency_of_an_ideal_solar_cell_0.5_μm_thick_by_direct_absorption_percent": 1.2}, "structure": {"cell": {"a": 2.999, "b": 13.004, "c": 9.825}, "sites": [["Ca", "4a", 0, 0.0965, 0], ["Ca", "4a", 0, 0.129, 0.3485], ["Be", "4a", 0, 0.44, 0.2364], ["Mn", "4a", 0, 0.2062, 0.643], ["O", "4a", 0, 0.0568, 0.6519], ["O", "4a", 0, 0.2867, 0.0146], ["O", "4a", 0, 0.3103, 0.2683], ["O", "4a", 0, 0.3464, 0.6646], ["O", "4a", 0, 0.4972, 0.3756]], "relaxed_in": "r²SCAN+U (U = 1.7 eV on Mn)", "starting_structure": "a calculated one from the Alexandria database"}, "ground_state": {"method": "r²SCAN+U", "program": "dft", "energy_above_hull_meV_per_atom": 66, "magnetic_order": "ferromagnetic"}, "notes_on_the_results": {"notes": ["Every transition is moved up by 1.23 eV, which makes the least direct gap 3.35 eV, as in HSE06. The band gap in HSE06 is 2.93 eV, and without phonons nothing is absorbed between the two.", "The transition across r²SCAN+U's least direct gap, at a point near k = (0.31, 1, 0), is forbidden or nearly so: its Kane energy 2|p|²/m is under 0.01 eV. No transition at that point up to 3.0 eV higher has a mean Kane energy of 1 eV.", "Some polarisation reaches 1 per μm at 3.40 eV, and at 3.58 eV all of them do, a spread of 0.18 eV. By axis, it is first reached at 3.40 eV along a, 3.58 eV along b and 3.57 eV along c.", "Up to 10 eV, the mean ε₂, smoothed by 0.1 eV, has a peak of 4.6 at 5.7 eV.", "Sunlight (AM1.5G) offers 2.3 mA/cm² above the band gap of 2.93 eV, of which a film 500 nm thick on a mirror, with no reflection at its front, absorbs 0.5 by direct transitions. With only the radiative loss of a perfect absorber with that gap, a film's efficiency would be 1.2%. With so indirect a gap a real film also absorbs with a phonon's help, as silicon does, and could be far more efficient."]}, "run_times": {"this_property": ["HSE06 single point with band energies (18 atoms, 81 k-points, bands at 7 k-points, spin-polarised): 86 s on 16 vCPUs (Intel Xeon).", "r²SCAN+U single point with independent-particle optics (18 atoms, 240 k-points, 120-point k-mesh for the optics, 146 bands, k·p interpolation between the k-points, spin-polarised): 2.6 min on 16 vCPUs (Intel Xeon).", "r²SCAN+U single point with independent-particle optics (18 atoms, 240 k-points, 1 k-point for the optics, 55 empty bands, spin-polarised): 61 s on 16 vCPUs (Intel Xeon).", "Together these used 80 vCPU-minutes."]}}